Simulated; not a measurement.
{"formula": "Cd(BH4)2", "space_group": "P4_2nm", "property": "Seebeck coefficient against doping and temperature", "of": {"carriers": "holes"}, "method": {"name": "Boltzmann equation at a constant relaxation time, on HSE06's bands with spin–orbit coupling, as our own script fitted them to its levels and r²SCAN's", "program": "The DFT code and BoltzTraP2 26.3.1", "known_error": "In our only tests with gaps over 1 eV in r²SCAN, on three oxides and TiCoSb, whose gaps reach 2.2 eV, it fell short of all 14 measured coefficients, typically by a third."}, "notes": ["BoltzTraP2 interpolated the bands from 139 k-points that symmetry leaves distinct, and misses further points near the edges by about 2 meV.", "Each mass is that of one parabolic band with as many holes and the same conductivity or Seebeck coefficient.", "The values without an axis are for grains of all orientations side by side.", "While one sign of carrier conducts, the coefficient depends on how the relaxation time changes with energy, and not on its length. The second set of values has scattering in proportion to the density of states, which in doped crystals missed measurements by more, nearly always falling short, and sometimes had the wrong sign.", "Doping only moves the Fermi level in the static crystal's bands, which is crude at 10²¹ per cm³. Phonon drag and polarons are left out, and whether the crystal can be so doped or so heated isn't calculated.", "The remaining notes are on the crystal's structure and ground state.", "The gap in r²SCAN is typically 20 to 30% too narrow, by our tests."], "caution": "Some of these results are doubtful; see the notes after them.", "values": {"net_doping_per_cm3": [1e+18, 1e+19, 1e+20, 1e+21], "seebeck_coefficient_microvolt_per_K": {"300 K": [646, 449, 262, 131], "600 K": [781, 583, 387, 206], "900 K": [830, 631, 434, 240]}, "seebeck_coefficient_with_scattering_by_density_of_states_microvolt_per_K": {"300 K": [547, 350, 164, 35], "600 K": [673, 475, 280, 114], "900 K": [756, 558, 362, 182]}, "seebeck_coefficient_by_axis_microvolt_per_K": {"a": {"300 K": [641, 444, 256, 122], "600 K": [774, 576, 380, 201], "900 K": [826, 628, 430, 237]}, "c": {"300 K": [660, 463, 278, 149], "600 K": [797, 598, 402, 217], "900 K": [837, 639, 441, 245]}}, "conductivity_over_relaxation_time_1e18_per_ohm_m_s": {"300 K": [0.018, 0.18, 1.7, 14], "600 K": [0.013, 0.13, 1.3, 12], "900 K": [0.01, 0.1, 1.0, 9.8]}, "conductivity_over_relaxation_time_by_axis_1e18_per_ohm_m_s": {"a": {"300 K": [0.019, 0.19, 1.9, 15], "600 K": [0.014, 0.14, 1.3, 12], "900 K": [0.011, 0.11, 1.0, 9.8]}, "c": {"300 K": [0.014, 0.14, 1.4, 13], "600 K": [0.012, 0.12, 1.2, 12], "900 K": [0.01, 0.1, 1.0, 9.7]}}, "fermi_level_below_the_valence_band_top_eV": {"300 K": [-0.12, -0.06, 0.0, 0.1], "600 K": [-0.32, -0.2, -0.08, 0.05], "900 K": [-0.55, -0.38, -0.2, -0.01]}, "conductivity_mass_in_electron_masses": {"300 K": [1.6, 1.6, 1.6, 2.0], "600 K": [2.1, 2.1, 2.2, 2.4], "900 K": [2.7, 2.7, 2.7, 2.9]}, "seebeck_mass_in_electron_masses": {"300 K": [3.3, 3.3, 3.5, 5.0], "600 K": [4.6, 4.6, 4.7, 5.1], "900 K": [4.5, 4.5, 4.5, 4.5]}, "highest_power_factor_over_relaxation_time_1e10_W_per_m_K2_s": {"300 K": 24, "600 K": 50, "900 K": 56}, "doping_at_that_power_factor_per_cm3": {"300 K": 1e+21, "600 K": 1e+21, "900 K": 1e+21}, "seebeck_coefficient_at_that_power_factor_microvolt_per_K": {"300 K": 131, "600 K": 206, "900 K": 240}, "gap_of_these_bands_eV": 5.15}, "structure": {"cell": {"a": 6.014, "c": 5.771}, "sites": [["Cd", "2a", 0, 0, 0], ["B", "4c", 0.2291, 0.2291, 0.2683], ["H", "4c", 0.2042, 0.2042, 0.4733], ["H", "4c", 0.3669, 0.3669, 0.2016], ["H", "8d", 0.054, 0.3017, 0.1892]], "relaxed_in": "r²SCAN", "starting_structure": "a calculated one from the Materials Project"}, "ground_state": {"method": "r²SCAN", "program": "dft", "energy_above_hull_meV_per_atom": 34, "magnetic_order": "none"}, "notes_on_the_results": {"notes": ["The bands are r²SCAN's, corrected by a fit to HSE06's own levels at 43 k-points. Near the edges the fit misses a point that is left out of it by about 2 meV, on average.", "The bands have a gap of 5.15 eV, against a gap of 4.29 eV in r²SCAN with spin–orbit coupling.", "Within 0.3 eV of their top, the valence bands have maxima at Γ (one valley, shared by 2 bands), at A (one valley, 0.09 eV lower), at Γ (one valley, 0.14 eV lower) and at A (one valley, shared by 2 bands, 0.20 eV lower). Valleys with a barrier of under 15 meV between them count as one.", "The highest power factor is sought among the dopings of 10¹⁷ to 10²¹ per cm³ that give the coefficient the carriers' own sign, and leave the Fermi level within 0.5 eV of the gap. At 300, 600 and 900 K it is still rising at one of those limits."]}, "run_times": {"this_property": ["r²SCAN+SOC single point with band energies, 5 runs (22 atoms, 48 k-points): from 6 s (bands at 4 k-points) to 17 s (bands at 35 k-points) on 16 vCPUs, summing to 65 s.", "Gaussian-process model of a hybrid's correction to the bands, 3 runs: 2 to 3 s each on 4 vCPUs (AMD EPYC), summing to 7 s.", "HSE06+SOC single point with band energies, 2 runs (22 atoms, 36 k-points, light settings): 70 s (bands at 15 k-points) and 3.5 min (bands at 19 k-points) on 16 vCPUs.", "BoltzTraP2, band interpolation and Boltzmann transport (22 atoms, 18 bands, 139 irreducible k-points): 7 s on 4 vCPUs (AMD EPYC).", "BoltzTraP2, band interpolation and search for valleys (22 atoms, 18 bands, 139 irreducible k-points): 3 s on 4 vCPUs (AMD EPYC).", "Together these used 92 vCPU-minutes."]}}